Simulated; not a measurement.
{"formula": "CsLiHgCl4", "space_group": "P2_1/m", "property": "Bader charges", "method": {"name": "r²SCAN+rVV10, with Bader's analysis of the density", "program": "our DFT code", "known_error": "In our tests on over 100 crystals, our DFT code's and VASP's mean charges of an element differed by 0.01 e in the median, and by about 0.3 e at most, in perchlorates, where our DFT code's match a calculation with all the electrons."}, "notes": ["Sites are numbered by element in the order of the structure's list, and are given only where an element's atoms differ by 0.05 e or more.", "A Bader charge is not an oxidation state: in a salt it's usually smaller, and in an alloy it also counts how the atoms share the space.", "Our own script averages the atoms' charges, and gives any maximum of the density on a bond between two like atoms of a non-metal or metalloid to those atoms.", "The values leave out spin–orbit coupling.", "The remaining notes are on the crystal's structure and ground state.", "The gap of a halide in r²SCAN+rVV10 is typically 25 to 35% too narrow, by our tests."], "values": {"mean_charges_e": {"Cs": 0.87, "Li": 0.91, "Hg": 0.86, "Cl": -0.66}, "charges_of_unlike_sites_e": {"Cl1": -0.6, "Cl2": -0.63, "Cl3": -0.71}, "mean_basin_volumes_Å3": {"Cs": 36.5, "Li": 3.8, "Hg": 23.5, "Cl": 33.0}}, "structure": {"cell": {"a": 6.45, "b": 6.962, "c": 9.052, "beta": 102.73}, "sites": [["Cs", "2e", 0.2216, 0.25, 0.0486], ["Li", "2e", 0.1116, 0.25, 0.4924], ["Hg", "2e", 0.7326, 0.25, 0.6579], ["Cl", "2e", 0.4559, 0.25, 0.4299], ["Cl", "2e", 0.6734, 0.25, 0.9196], ["Cl", "4f", 0.046, 0.0031, 0.6922]], "relaxed_in": "r²SCAN+rVV10", "starting_structure": "a calculated one from the Alexandria database"}, "ground_state": {"method": "r²SCAN+rVV10", "program": "our DFT code", "energy_above_hull_meV_per_atom": 63, "magnetic_order": "none"}, "run_times": {"this_property": ["Our DFT code, r²SCAN+rVV10 single point with Bader charges (14 atoms, 96 k-points): 10 s on 16 vCPUs (Intel Xeon)."]}}